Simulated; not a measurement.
{"formula": "Ni2Be4Si", "space_group": "P6_3mc", "property": "relaxed structure and formation energy", "method": {"name": "r²SCAN", "program": "dft", "known_error": "On alloys and other crystals with few anions or none in our tests, it missed measured formation enthalpies by 0.05 eV per atom and volumes by 1.5% on average. Its competing phases and elements may have used any of our builds. Put on one zero, their energies agreed within 0.13 meV per atom in nine of ten, but about one magnetic run in fifty ended in another state."}, "notes": ["A learned potential took the relaxation's first steps, and DFT finished it. No distortion of lower symmetry was looked for, except any that an order of spins or orbitals brings, so the crystal may be unstable against one.", "The hull is built from a list of measured and predicted phases of these elements, in the same method. Most of those were relaxed by a learned potential and then loosely by DFT, which in a few left the potential's cell as it was.", "In our tests the cohesive energies of 22 transition metals missed by 0.4 eV per atom on average, and a compound carries its elements' errors in proportion.", "The states at the Fermi level are averaged over about 0.1 eV.", "A label such as Ni1 counts that element's sites, in the structure's order.", "The formation energy is relative to ferromagnetic fcc Ni, hcp Be and diamond Si.", "Our list of phases has no other structure of this formula, so none was compared."], "structure": {"cell": {"a": 4.097, "c": 8.459}, "sites": [["Ni", "2a", 0, 0, 0], ["Ni", "2b", "1/3", "2/3", 0.1357], ["Be", "2a", 0, 0, 0.2491], ["Be", "6c", 0.4999, 0.5001, 0.8785], ["Si", "2b", "1/3", "2/3", 0.6247]], "relaxed_in": "r²SCAN", "before_relaxation": {"source": "a calculated one from the Alexandria database", "space_group": "P6_3mc", "cell": {"a": 4.128, "c": 8.512}, "sites": [["Ni", "2a", 0, 0, 0], ["Ni", "2b", "1/3", "2/3", 0.1373], ["Be", "2a", 0, 0, 0.2498], ["Be", "6c", 0.4998, 0.5002, 0.879], ["Si", "2b", "1/3", "2/3", 0.6256]]}}, "values": {"formation_energy_eV_per_atom": -0.348, "energy_above_hull_meV_per_atom": 3, "cohesive_energy_eV_per_atom": 4.52, "band_gap_eV": 0.0, "states_at_fermi_level_per_eV_per_atom": 0.1, "unenhanced_sommerfeld_coefficient_mJ_per_K2_per_mol_of_atoms": 0.22, "density_g_per_cm3": 4.9, "volume_Å3_per_atom": 8.78, "magnetic_order": "none", "dimensions_of_bonding": 3, "is_polar": true, "nearest_neighbours_Å": {"Be–Be": 2.05, "Ni–Be": 2.11, "Ni–Si": 2.37}, "neighbours": {"Ni1": "8 Be (1 at 2.11, 1 at 2.12 and 6 at 2.29 Å), 3 Si at 2.59 Å and 3 Ni at 2.63 Å", "Ni2": "3 Si at 2.37 Å, 9 Be (3 at 2.37, 3 at 2.48 and 3 at 2.55 Å) and 3 Ni at 2.63 Å", "Be1": "5 Ni (1 at 2.11, 1 at 2.12 and 3 at 2.55 Å), 6 Be at 2.32 Å and 3 Si at 2.59 Å", "Be2": "6 Be (4 at 2.05 and 2 at 2.32 Å), 4 Ni (2 at 2.29, 1 at 2.37 and 1 at 2.48 Å) and 2 Si at 2.40 and 2.45 Å [icosahedron]", "Si": "6 Ni (3 at 2.37 and 3 at 2.59 Å) and 9 Be (3 at 2.40, 3 at 2.45 and 3 at 2.59 Å)"}, "lowest_mixture_of_other_formulas": [{"formula": "NiBe5", "space_group": "F-43m", "share_of_atoms": 0.571, "formation_energy_eV_per_atom": -0.244, "structure_is_by_analogy": true}, {"formula": "Ni2BeSi2", "space_group": "P-3m1", "share_of_atoms": 0.238, "formation_energy_eV_per_atom": -0.47, "structure_is_from": "Alexandria"}, {"formula": "Ni2BeSi", "space_group": "Fm-3m", "share_of_atoms": 0.191, "formation_energy_eV_per_atom": -0.521, "structure_is_from": "the Materials Project"}], "energy_above_that_mixture_meV_per_atom": 3}, "notes_on_the_results": {"notes": ["The relaxed crystal is itself among the listed phases, one from Alexandria.", "No lower state came from starting with parallel spins.", "Its electrons could fill whole bands, but these overlap the next by at least 0.91 eV."]}, "run_times": {"relaxation_and_ground_state": ["The learned potential PET-OMat, first guess at the structure, which DFT may not use (14 atoms): 7 s on 4 vCPUs (AMD EPYC).", "r²SCAN single point, 5 runs (14 atoms): from 11 s (405 k-points, light settings) to 22 s (405 k-points, spin-polarised, light settings) on 4 vCPUs (Intel Xeon), summing to 90 s.", "r²SCAN relaxation (14 atoms, 405 k-points, 6 steps): 9 s on 16 vCPUs (Intel Xeon).", "r²SCAN single point with band energies (14 atoms, 500 k-points, bands at 158 k-points): 8 s on 16 vCPUs (Intel Xeon).", "Together these used 11 vCPU-minutes."]}}